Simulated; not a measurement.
{"formula": "Zr2Cu2Ga3", "space_group": "Cmcm", "property": "Bader charges", "method": {"name": "r²SCAN, with Bader's analysis of the density", "program": "our DFT code", "known_error": "In our tests on over 100 crystals, our DFT code's and VASP's mean charges of an element differed by 0.01 e in the median, and by about 0.3 e at most, in perchlorates, where our DFT code's match a calculation with all the electrons."}, "notes": ["Sites are numbered by element in the order of the structure's list, and are given only where an element's atoms differ by 0.05 e or more.", "A Bader charge is not an oxidation state: in a salt it's usually smaller, and in an alloy it also counts how the atoms share the space.", "Our own script averages the atoms' charges, and gives any maximum of the density on a bond between two like atoms of a non-metal or metalloid to those atoms.", "Electrons between the atoms, as in an electride, count as an atom's unless the density has a maximum there."], "structure": {"cell": {"a": 4.035, "b": 17.434, "c": 6.495}, "sites": [["Zr", "4c", 0, 0.0454, 0.25], ["Zr", "4c", 0, 0.8433, 0.25], ["Cu", "8f", 0, 0.3051, 0.5536], ["Ga", "4c", 0, 0.2175, 0.25], ["Ga", "8f", 0, 0.4351, 0.0606]], "relaxed_in": "r²SCAN", "starting_structure": "a calculated one from the Alexandria database"}, "values": {"mean_charges_e": {"Zr": 1.5, "Cu": -0.45, "Ga": -0.7}, "charges_of_unlike_sites_e": {"Zr1": 1.46, "Zr2": 1.55, "Ga1": -0.28, "Ga2": -0.91}, "mean_basin_volumes_Å3": {"Zr": 15.4, "Cu": 14.3, "Ga": 18.2}}, "ground_state": {"method": "r²SCAN", "program": "our DFT code", "energy_above_hull_meV_per_atom": 9, "magnetic_order": "none"}, "run_times": {"this_property": ["Our DFT code, r²SCAN single point with Bader charges (14 atoms, 384 k-points): 19 s on 16 vCPUs (AMD EPYC)."]}}